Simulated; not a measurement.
{"formula": "LiGaO2", "space_group": "Pna2_1", "property": "the elastic constants, and the bulk, shear and Young's moduli, in a hybrid", "method": {"name": "small strains in a hybrid, starting from the crystal as relaxed in HSEsol", "program": "dft", "run_in": "HSEsol", "as_run": ["The DFT code strained the relaxed crystal in HSEsol. Its stresses are corrected for a coarse k-mesh by runs of r²SCAN."], "in_general": "The crystal is strained slightly along each independent direction, in the hybrid that relaxed it and its own magnetic order. Each cell's atoms are relaxed on a coarse k-mesh, and r²SCAN's change of stress on a fine one corrects for that, except in a magnetic or correlated insulator, or where a strain nearly closes r²SCAN's gap. The moduli are Hill's means at 0 K. The DFT code relaxes the crystal and each strained cell's atoms, and gives the stresses. Our own scripts combine them and fit the constants."}, "notes": ["The DFT code strained the relaxed crystal in HSEsol. Its stresses are corrected for a coarse k-mesh by runs of r²SCAN."], "structure": {"cell": {"a": 5.362, "b": 6.312, "c": 4.968}, "sites": [["Li", "4a", 0.082, 0.1243, 0], ["Ga", "4a", 0.0829, 0.6261, -0.0042], ["O", "4a", 0.0698, 0.6129, 0.6258], ["O", "4a", 0.0912, 0.1379, 0.6046]], "relaxed_in": "HSEsol", "starting_structure": "a measured one from the Crystallography Open Database"}, "values": {"bulk_modulus_in_GPa": 98, "shear_modulus_in_GPa": 52, "Young's_modulus_in_GPa": 132}, "notes_on_the_results": {"notes": ["Elastic constants in GPa (atoms relaxed under strains of about 1%, x along a and y in the plane of a and b): C₁₁ = 187, C₁₂ = 74.7, C₁₃ = 58.5, C₂₂ = 152, C₂₃ = 57.2, C₃₃ = 164, C₄₄ = 54.8, C₅₅ = 46.0, C₆₆ = 55.1.", "A polycrystal, by Hill's mean: bulk modulus 97.7 GPa, shear modulus 51.7 GPa, Young's modulus 132 GPa, Poisson's ratio 0.28.", "Held at the hybrid's lattice and not its own, and with its atoms relaxed, r²SCAN gives a bulk modulus of 104 GPa and a shear modulus of 50.3 GPa."]}, "run_times": {"this_calculation": ["r²SCAN relaxation in a fixed cell for the elastic constants, 7 runs (16 atoms, 120 k-points): from 12 s (4 steps) to 58 s (6 steps) on 16 vCPUs, summing to 3.3 min.", "HSEsol relaxation in a fixed cell for the elastic constants, 6 runs (16 atoms, 24 k-points, 3 steps): 47 s to 1.9 min each on 16 vCPUs (AMD EPYC), summing to 8.8 min.", "r²SCAN single point for the elastic constants, 12 runs (16 atoms): from 4 s (24 k-points) to 25 s (120 k-points) on 4 vCPUs, summing to 1.8 min.", "Together these used 3.3 vCPU-hours."]}}